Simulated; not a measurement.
{"formula": "Ba6AuP2", "space_group": "C2/m", "property": "relaxed structure and formation energy", "method": {"name": "r²SCAN+rVV10", "program": "dft", "known_error": "On layered crystals in our tests, it missed measured formation enthalpies by 0.08 eV per atom and volumes by 1.9% on average. Its competing phases and elements may have used any of our builds. Put on one zero, their energies agreed within 0.13 meV per atom in nine of ten, but about one magnetic run in fifty ended in another state."}, "notes": ["A learned potential took the relaxation's first steps, and DFT finished it. No distortion of lower symmetry was looked for, except any that an order of spins or orbitals brings, so the crystal may be unstable against one.", "The values with spin–orbit coupling rest on a further run, with no atom moved and the spins started along c. All the others leave it out.", "The hull is built from a list of measured and predicted phases of these elements, in the same method. Most of those were relaxed by a learned potential and then loosely by DFT, which in a few left the potential's cell as it was.", "In our tests the cohesive energies of 22 transition metals missed by 0.4 eV per atom on average, and a compound carries its elements' errors in proportion.", "The states at the Fermi level are averaged over about 0.1 eV.", "A label such as Ba1 counts that element's sites, in the structure's order.", "The formation energy is relative to bcc Ba, fcc Au and black P (measured enthalpies usually start from red P or else from white P, which lies higher).", "Our list of phases has no other structure of this formula, so none was compared.", "r²SCAN+rVV10 can give a metal moments that are too large, or that the real one lacks, and can choose the wrong order."], "values": {"formation_energy_eV_per_atom": -0.834, "energy_above_hull_meV_per_atom": 47, "cohesive_energy_eV_per_atom": 3.53, "band_gap_eV": 0.0, "states_at_fermi_level_per_eV_per_atom": 0.45, "unenhanced_sommerfeld_coefficient_mJ_per_K2_per_mol_of_atoms": 1.05, "density_g_per_cm3": 4.15, "volume_Å3_per_atom": 48.09, "magnetic_order": "antiferromagnetic", "kind_of_order_is_decided_in_this_method": true, "net_moment_μB_per_formula_unit": 0.0, "formation_energy_with_spin_orbit_eV_per_atom": -0.834, "band_gap_with_spin_orbit_eV": 0.0, "states_at_fermi_level_with_spin_orbit_per_eV_per_atom": 0.46, "dimensions_of_bonding": 2, "is_polar": false, "nearest_neighbours_Å": {"Ba–P": 3.14, "Ba–Au": 3.26}, "neighbours": {"Ba1": "2 P at 3.19 Å and 1 Au at 3.26 Å", "Ba2": "3 P (2 at 3.18 and 1 at 3.20 Å) [BaP₃, with angles of 94°]", "Ba3": "1 P at 3.14 Å and 2 Au at 3.29 Å", "Au": "6 Ba (2 at 3.26 and 4 at 3.29 Å) [octahedron, angles 84 to 96°]", "P": "6 Ba at 3.14 to 3.20 Å [PBa₆ octahedron, angles 86 to 94°]"}, "lowest_mixture_of_other_formulas": [{"formula": "Ba5P3", "space_group": "P6_3/mcm", "share_of_atoms": 0.593, "formation_energy_eV_per_atom": -1.191, "structure_is_by_analogy": true}, {"formula": "Ba3Au", "space_group": "P6_322", "share_of_atoms": 0.346, "formation_energy_eV_per_atom": -0.397, "structure_is_from": "our own calculations"}, {"formula": "Ba3Au2", "space_group": "R-3", "share_of_atoms": 0.062, "formation_energy_eV_per_atom": -0.629, "structure_is_from": "the Materials Project"}], "energy_above_that_mixture_meV_per_atom": 47}, "structure": {"cell": {"a": 20.523, "b": 4.665, "c": 9.277, "beta": 102.93}, "sites": [["Ba", "4i", 0.1624, 0, 0.1035], ["Ba", "4i", 0.1745, 0, 0.5766], ["Ba", "4i", 0.4915, 0, 0.7466], ["Au", "2a", 0, 0, 0], ["P", "4i", 0.3347, 0, 0.6603]], "relaxed_in": "r²SCAN+rVV10", "before_relaxation": {"source": "a calculated one from the Alexandria database", "space_group": "C2/m", "cell": {"a": 20.673, "b": 4.691, "c": 9.616, "beta": 103.21}, "sites": [["Ba", "4i", 0.1639, 0, 0.1096], ["Ba", "4i", 0.1732, 0, 0.5681], ["Ba", "4i", 0.4896, 0, 0.7522], ["Au", "2a", 0, 0, 0], ["P", "4i", 0.332, 0, 0.66]]}}, "notes_on_the_results": {"notes": ["Through its 2 P, Ba1 shares an edge with 1 Ba, and corners with 8 Ba (Ba–P–Ba 88 to 178°). Through its 3 P, Ba2 shares edges with 3 Ba, and corners with 9 Ba (Ba–P–Ba 92 to 179°). Through its 1 P, Ba3 shares corners with 5 Ba (Ba–P–Ba 88 to 179°). That count leaves out Au.", "The strongest bonds, judged by their lengths, form layers, and the shortest contact between those is Ba–Ba at 4.67 Å."]}, "run_times": {"relaxation_and_ground_state": ["The learned potential PET-MAD, first guess at the structure, which DFT may not use (9 atoms): 9 s on 4 vCPUs (AMD EPYC).", "r²SCAN+rVV10 single point, 2 runs (9 atoms): 18 s (96 k-points, light settings) and 39 s (25 k-points, spin-polarised) on 4 vCPUs (AMD EPYC).", "r²SCAN+rVV10 single point, 8 runs (spin-polarised, light settings): from 18 s (9 atoms, 96 k-points) to 44 s (18 atoms, 48 k-points) on 16 vCPUs (AMD EPYC), summing to 3.5 min.", "r²SCAN+rVV10 relaxation, 6 runs: from 14 s (9 atoms, 240 k-points, 2 steps) to 80 s (18 atoms, 48 k-points, spin-polarised, 7 steps) on 16 vCPUs (AMD EPYC), summing to 4.9 min.", "r²SCAN+rVV10 single point with band energies (18 atoms, 120 k-points, bands at 102 k-points, spin-polarised): 2.0 min on 16 vCPUs (AMD EPYC).", "r²SCAN+rVV10 single point with density of states (18 atoms, 30 k-points, 240-point k-mesh for the density of states, spin-polarised): 50 s on 16 vCPUs (AMD EPYC).", "r²SCAN+rVV10+SOC single point with density of states (18 atoms, 30 k-points, 240-point k-mesh for the density of states): 3.9 min on 16 vCPUs (AMD EPYC).", "Together these used 4.1 vCPU-hours."]}}